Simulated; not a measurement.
{"formula": "Mg2GaSbN4", "space_group": "Pmn2_1", "property": "point defect", "of": {"defect": "W on Sb's site"}, "method": {"name": "HSE06 supercell at one k-point, with the atoms held where r²SCAN left them after a search in PBEsol, and corrected for its size", "program": "VASP 6.6.1, with our DFT code for the band gap and the permittivities, and pydefect 0.10.1 for the correction"}, "notes": ["Charges from +1 to −1 were calculated, in a supercell of 64 atoms whose images lie 10.3 Å apart. There, at one mean-value k-point, away from Γ, VASP relaxed ten defect structures with PBEsol, and then, with r²SCAN, the best at each charge that the defect held. A relaxation stops, often at its first step in the second functional, once it is predicted to gain under 4 meV more in the first or 8 meV in the second, and that gain is counted. One that runs out of steps may have up to 50 meV left. The size correction (after Kumagai and Oba) uses a static permittivity of 7.9 to 9.8 by axis.", "Only the nearest neighbours are listed, so longer bonds may be left out.", "The remaining notes are on the crystal's structure and ground state.", "The gap in r²SCAN is typically 20 to 30% too narrow, by our tests."], "caution": "Some of these results are doubtful; see the notes after them.", "structure": {"cell": {"a": 6.55, "b": 5.872, "c": 5.34}, "sites": [["Mg", "4b", 0.2497, 0.1658, 0], ["Ga", "2a", 0, 0.3377, 0.4949], ["Sb", "2a", 0, 0.6579, 0.9945], ["N", "2a", 0, 0.3436, 0.1298], ["N", "2a", 0, 0.6499, 0.6212], ["N", "4b", 0.2482, 0.1757, 0.6063]], "relaxed_in": "r²SCAN", "starting_structure": "a calculated one from the Alexandria database"}, "values": {"host_band_gap_eV": 2.64, "stable_charges": [1, 0], "transition_levels": [{"charges": "+1/0", "above_valence_band_eV": 2.61, "below_conduction_band_eV": 0.03, "kind": "shallow donor"}]}, "ground_state": {"method": "r²SCAN", "program": "our DFT code", "energy_above_hull_meV_per_atom": 0, "magnetic_order": "none"}, "notes_on_the_results": {"notes": ["VASP then ran HSE06 on two of the defect's structures and on the perfect cell, with the atoms held. Those are the states that were stable in r²SCAN or might become so, with any other spin that lay lowest in PBEsol but that neither of the two could hold, and the hybrid hasn't tested any other charge. The valence-band top is the perfect cell's highest level, moved by r²SCAN's step from its k-point to the true top, and the gap of 2.6 eV is HSE06's by our DFT code. These values leave out spin–orbit coupling, which hardly changes the ground state's gap.", "As the Fermi level rises through the gap, the defect's charge goes from +1 to 0. (+1/0) is shallow: no deeper state of its electron was found, and a hydrogen-like model with a calculated band mass of 0.2 free-electron masses binds it by roughly 0.034 eV. No negative state was found to be stable in the gap.", "Counting from the valence-band top, the study from r²SCAN's energies, in the same gap, has (+1/0) shallow, about 0.034 eV from the conduction-band bottom by a hydrogen-like model.", "At a charge of +1, it has 4 N at 1.87 to 1.89 Å, where Sb had 4 N at 1.98 to 2.01 Å.", "Where W has a partly filled d or f shell, its levels are less sure, since its structures and spins come from semilocal functionals, and a hybrid too can misplace such a shell. At a charge of −1 the extra electrons spread widely from each of the search's usual starting structures that settled in PBEsol, whose conduction band lies too low. So four distorted starting structures were relaxed again at a k-point where that band lies 0.68 eV higher. None gave a settled structure with those electrons localised in the gap. A DX centre isn't ruled out.", "A shallow level's depth isn't the hybrid's own, since the model takes its mass and permittivity from the study in r²SCAN. HSE06 often makes so wide a gap too narrow, by a few tenths of an eV or, in the widest, by over 2 eV, so levels may lie further from one edge or both than is given, and one just inside the true gap may be missed."], "on_the_method": {"known_error": "Twenty donors' levels were 0.13 eV from measured ones on average, but the eight deeper than 0.1 eV were 0.3 off and the worst 1.2."}}, "run_times": {"this_property": ["Our DFT code, r²SCAN single point (16 atoms, 48 k-points): 5 s on 4 vCPUs (AMD EPYC 9R45).", "Our DFT code, HSE06 single point with band energies (16 atoms, 54 k-points, bands at 2 k-points): 60 s on 16 vCPUs (AMD EPYC).", "Our DFT code, r²SCAN single point with band energies (16 atoms, 108 k-points, bands at 4 k-points): 16 s on 4 vCPUs (AMD EPYC).", "Our DFT code, r²SCAN DFPT Γ-point phonons, permittivity and Born charges with their ground state (16 atoms, 72 k-points, 336-point k-mesh for the density and further k-points of its own for the field's response): 1.8 min on 16 vCPUs (AMD EPYC).", "pydefect, finite-size charge corrections, 13 runs: 2 to 3 s each on 4 vCPUs (Intel Xeon), summing to 27 s.", "Its runs, timed or not, include those on the perfect crystal, and the semilocal search for the defect's structures."]}}